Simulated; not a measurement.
{"property": "formation energy and charge levels of a defect in a 2D semiconductor or insulator", "host": "monolayer PtSe₂ (1T)", "formula": "PtSe2", "defect": "Ir on a site of Pt beside a vacancy on a site of Se", "symbol": "Ir_Pt–v_Se", "series": ["Atoms on a site of Pt, beside a vacancy on a site of Se, in monolayer PtSe₂, with what is put in changing", "Monolayers with Ir on the site of a cation beside a vacancy on the site of an anion, with the host changing"], "method": "Plane-wave PAW DFT in our DFT code, on a free-standing monolayer that repeats only in its plane, with no symmetry and no vibrations. r²SCAN+rVV10 made 63 rough relaxations in a cell of 36 sites at one k-point, from different sites, remade bonds, random moves and net spins, and from the lowest neutral shapes among 120 relaxations in the learned potential PET-MAD and in another. r²SCAN+rVV10 relaxed the lowest few at each charge in the main cell of 75 sites at Γ, and HSE06, which has no dispersion here, relaxed the lowest few of those, and each charge's shape at the next. r²SCAN+rVV10 also tried HSE06's lowest. rev-vdW-DF2 relaxed only r²SCAN+rVV10's lowest, or failing that HSE06's. Each of these three functionals has its own lattice, which is held. Forces were brought under 0.025 eV/Å. The charges from −2 to +2 were tried. The screened hybrid is a single point on HSE06's structure. It is r²SCAN with a share of exact exchange that follows the sheet's calculated screening, from 6% at short range to 100% at long range. Spin–orbit coupling is only in the values that name it, which are single points with any moment along the normal. Each listed charge's lowest state in the main cell was tested by our DFT code's search for lower electronic states. A charged cell is corrected to a lone defect by our own form of the dielectric-slab correction (after Komsa and others, Phys. Rev. X 4, 031044), with r²SCAN+rVV10's static polarisabilities and the far atoms' potentials.", "lab_check_and_known_error": "This kind missed its lab check for levels, sites and ionisation energies, and passed it for the type of doping. The levels were measured by tunnelling in Mo and W dichalcogenides on substrates, while these sheets are free, and are themselves uncertain by 0.1 to 0.35 eV. With spin–orbit shifts added, HSE06's one-electron levels missed 21 measured depths by 0.30 eV on average (14% of the gap, against a mark of 10%), mostly by being shallower, and ordered 87% of clearly different pairs rightly. Its charge transition levels missed 12 by 0.29 eV (15%), the screened hybrid's by 0.27 (14%), and both ordered only 55% rightly. HSE06 had the measured type of doping in 24 of 26 cases, and the site, shape or spin in 10 of 14, some of them measured on thicker crystals, and two hosts' ionisation energies missed by 3% on average. Before doubtful measurements were set aside those were 25 of 29, 10 of 15 and, for three hosts, 6%. No formation energy was checked against a measurement. In r²SCAN+rVV10, and mostly in Mo and W dichalcogenides, a cell about twice as large moved formation energies and levels by 0.02 eV on average (under 1% of the mean energy or gap), though a shallow carrier's can move by 0.2. In that functional VASP repeated 49 formation energies to 0.02 eV on average (0.7% of their mean size), and 99 levels to under 0.01 eV (0.3% of the gap). In 59 cases from across this kind, a search with three times the starts found an HSE06 state that was over 0.1 eV lower (4% of a typical gap) at 10 of 195 charges, by up to 0.85 eV, though at none in a Mo or W dichalcogenide.", "definitions": "A defect counts as named while its guests stay near their sites and no other atom leaves its own by most of a bond. Other defects of the same atoms, such as swaps, weren't searched in full. Charge transition levels are thermodynamic, between the lowest shapes and spins found at each charge, and include the weakly screened energy of charging a sheet in vacuum. Of the band gaps, only the screened hybrid's and G₀W₀'s have that energy too, so a level just beyond another method's edge (a negative depth) can be inside a free sheet's gap. The screened hybrid's depths can be a few tenths of an eV too large, as its gap is mostly wider than G₀W₀'s and lacks spin–orbit coupling. A substrate or a dielectric would narrow the gap, and make donors and acceptors shallower. A carrier spreads over the cell if its mean weight on the outer half of the atoms is over 60% of that on all. A charge that is only such a carrier isn't counted, and a method that doesn't hold a charge has no value for its levels. A defect that is positive at mid-gap acts as a donor, and one that is negative as an acceptor, while a neutral one may still be a deep trap. There two charges are given where a level lies within 0.1 eV, and a neutral defect's spread carrier counts as given up. The screening length is 2π times the in-plane polarisability. One-electron levels are Kohn–Sham eigenvalues above that method's valence band, aligned by the far atoms with no charge correction. They're among the ten bands on either side of the last filled one, less those that spread over the cell. Without spin or spin–orbit coupling each holds two electrons. HSE06's solid reservoirs have r²SCAN+rVV10's cells, which are scaled to its own minimum unless they hold layers, chains or molecules. In a limit that is rich in one of the host's elements, the monolayer sets the other's, and no further compound is considered. A method in which the monolayer is unstable against its elements has no such limits. Heights count from the bent sheet, and nearest atoms are in Å from the defect's middle, with z along the normal. Moments are Hirshfeld's. A small v is a vacancy.", "notes": ["HSE06 suits metals poorly, so its formation energies that rest on metallic Pt are less sure, though the levels don't rest on that. In HSE06, r²SCAN+rVV10 and rev-vdW-DF2 that metal has a cohesion of about 4.9, 6.1 and 5.9 eV an atom.", "HSE06 suits metals poorly, so its formation energies that rest on metallic Ir are less sure, though the levels don't rest on that. In HSE06, r²SCAN+rVV10 and rev-vdW-DF2 that metal has a cohesion of about 6.4, 7.6 and 7.7 eV an atom.", "Ir_Pt–v_Se(-1) has opposed moments in HSE06, which favours them, so it may be a broken-symmetry stand-in for the true spin state. Its largest moment is 0.2 μB there, and 0.0 in r²SCAN+rVV10.", "In r²SCAN+rVV10 the level to the charge +2 lies well inside the valence band, and isn't listed.", "In HSE06 the level to the charge -2 lies well inside the conduction band, and isn't listed."], "host_values": {"lattice_constants_Å": {"HSE06": [3.692], "r²SCAN+rVV10": [3.684], "rev-vdW-DF2": [3.719]}, "bonds_in_HSE06_Å": {"Pt–Se": [2.5]}, "band_gap_eV": {"HSE06": 1.98, "screened hybrid": 2.47, "r²SCAN+rVV10": 1.57, "rev-vdW-DF2": 1.3, "r²SCAN+rVV10 with spin–orbit coupling": 1.4, "G₀W₀ from r²SCAN, on HSE06's structure": 2.35}, "valence_band_from_the_vacuum_eV": {"HSE06": -6.13, "screened hybrid": -6.44, "r²SCAN+rVV10": -5.95, "rev-vdW-DF2": -5.86, "r²SCAN+rVV10 with spin–orbit coupling": -5.75}, "static_screening_length_in_r²SCAN+rVV10_Å": 45.9, "formation_energy_eV_per_formula_unit": {"HSE06": -1.55, "r²SCAN+rVV10": -1.06, "rev-vdW-DF2": -0.88}}, "formation_energy_when_neutral_eV": {"caution": "Some of these results are doubtful; see the notes after them.", "from fcc Ir, fcc Pt and solid Se (P3_121)": {"HSE06": 2.51, "r²SCAN+rVV10": 2.68, "rev-vdW-DF2": 2.5}, "on the two limits": "They are lower bounds, since a guest's own compounds with the host's elements may form first, which can raise them by several eV.", "Pt-rich, with Ir from fcc Ir": {"HSE06": 1.74, "r²SCAN+rVV10": 2.15, "rev-vdW-DF2": 2.06}, "Se-rich, with Ir from fcc Ir": {"HSE06": 0.96, "r²SCAN+rVV10": 1.62, "rev-vdW-DF2": 1.62}, "notes_on_the_results": {"caution": ["The defect overlaps its images, so this value depends on the cell's size. In r²SCAN+rVV10 it moves by +0.14 eV from Γ to the zone's boundary."]}}, "energy_to_part_it_into_its_two_neutral_defects_eV": {"HSE06": 0.48, "r²SCAN+rVV10": 0.29, "rev-vdW-DF2": 0.22}, "charge_with_the_Fermi_level_at_mid_gap": {"HSE06": "0", "screened hybrid": "0", "r²SCAN+rVV10": "0", "rev-vdW-DF2": "0"}, "charges_stable_within_the_gap": {"HSE06": [1, 0, -1], "screened hybrid": [1, 0, -1]}, "charge_transition_levels": [{"transition": "(+1/0)", "from_the_vacuum_eV": {"HSE06": -5.9, "screened hybrid": -5.95, "r²SCAN+rVV10": -5.93, "rev-vdW-DF2": -5.87, "r²SCAN+rVV10 with spin–orbit coupling": -5.89}, "above_the_valence_band_eV": {"HSE06": 0.24, "screened hybrid": 0.49, "r²SCAN+rVV10": 0.02, "rev-vdW-DF2": -0.01, "r²SCAN+rVV10 with spin–orbit coupling": -0.14}, "below_the_conduction_band_eV": {"HSE06": 1.74, "screened hybrid": 1.98, "r²SCAN+rVV10": 1.56, "rev-vdW-DF2": 1.31, "r²SCAN+rVV10 with spin–orbit coupling": 1.53}}, {"transition": "(0/-1)", "from_the_vacuum_eV": {"HSE06": -4.96, "screened hybrid": -4.99, "r²SCAN+rVV10": -5.0, "rev-vdW-DF2": -5.02, "r²SCAN+rVV10 with spin–orbit coupling": -4.97}, "above_the_valence_band_eV": {"HSE06": 1.18, "screened hybrid": 1.45, "r²SCAN+rVV10": 0.95, "rev-vdW-DF2": 0.84, "r²SCAN+rVV10 with spin–orbit coupling": 0.78}, "below_the_conduction_band_eV": {"HSE06": 0.8, "screened hybrid": 1.02, "r²SCAN+rVV10": 0.62, "rev-vdW-DF2": 0.47, "r²SCAN+rVV10 with spin–orbit coupling": 0.62}}], "agreement_of_the_methods": "HSE06, r²SCAN+rVV10 and rev-vdW-DF2 agree on the sign of the formation energy from the elements, and span 0.18 eV, or 7% of the largest. HSE06, screened hybrid, r²SCAN+rVV10 and rev-vdW-DF2 agree on its charge at mid-gap. From the vacuum, the 4 functionals' (+1/0) levels span 0.08 eV, or 4% of HSE06's gap. From the vacuum, the 4 functionals' (0/-1) levels span 0.06 eV, or 3% of HSE06's gap.", "states": [{"charge": 1, "method": "HSE06", "net_spin_μB": 0, "structure": "One Ir lies 0.08 Å along the normal from a site of Pt, with 5 Se at 2.39, 2.46 (×2) and 2.48 (×2) Å. A site of Se is empty, and around it Pt–Pt is 3.73 Å, against 3.69 Å in the perfect sheet. The two sites are 2.50 Å apart.", "Bader_charges_e": ["Ir +0.17"], "one_electron_levels_in_the_gap_eV": {"HSE06": ["0.74: empty, 64% on Se, 31% on Pt, 5% on Ir", "1.50: empty, 56% on Se, 42% on Pt"], "r²SCAN+rVV10 with spin–orbit coupling": ["0.05 (×2): filled", "0.24 (×2): empty", "0.93 (×2): empty"]}, "charge_correction_eV": 0.72, "nearest_atoms": ["Ir 0.00 -1.06 -0.10", "Se 0.00 -3.15 -1.26", "Se -1.81 -2.09 1.25", "Se 1.81 -2.09 1.25", "Se 1.86 0.00 -1.31", "Se -1.86 0.00 -1.31", "Pt -1.86 2.13 -0.08", "Pt 1.86 2.13 -0.08", "Se 0.00 3.19 -1.32", "Se 3.65 1.07 1.27", "Se -3.65 1.07 1.27", "Se -1.83 4.22 1.28", "Se 1.83 4.22 1.28", "Pt 1.84 -4.26 -0.01", "Pt -1.84 -4.26 -0.01", "Pt 3.70 -1.07 -0.01", "Pt -3.70 -1.07 -0.01"], "next_states_found": [{"higher_by_eV": {"HSE06": 0.32}, "net_spin_μB": 2, "structure": "One Ir lies 0.20 Å along the normal and 0.10 Å sideways from a site of Pt, with 5 Se at 2.38, 2.42, 2.45, 2.48 and 2.52 Å. A site of Se is empty, and around it Pt–Pt is 3.63 Å, against 3.69 Å in the perfect sheet. The two sites are 2.50 Å apart."}]}, {"charge": 0, "method": "HSE06", "net_spin_μB": 1, "structure": "One Ir lies 0.07 Å along the normal from a site of Pt, with 5 Se at 2.40, 2.46 (×2) and 2.49 (×2) Å. A site of Se is empty, and around it Pt–Pt is 3.64 Å, against 3.69 Å in the perfect sheet. The two sites are 2.50 Å apart.", "largest_moments_μB": ["Se 0.16", "Se 0.16", "Pt 0.15", "Pt 0.15"], "Bader_charges_e": ["Ir +0.19"], "one_electron_levels_in_the_gap_eV": {"HSE06": ["0.41: up, filled, 66% on Se, 29% on Pt, 5% on Ir", "1.39: up, empty, 55% on Se, 43% on Pt", "1.02: down, empty, 60% on Se, 34% on Pt, 7% on Ir", "1.83: down, empty, 56% on Se, 42% on Pt"], "r²SCAN+rVV10 with spin–orbit coupling": ["0.14 (×2): filled", "0.20: filled", "0.45: empty", "0.93: empty", "1.19: empty"]}, "nearest_atoms": ["Ir 0.00 -1.06 -0.09", "Se 0.00 -3.15 -1.25", "Se 1.81 -2.09 1.26", "Se -1.81 -2.09 1.26", "Se 1.84 -0.01 -1.33", "Se -1.84 -0.01 -1.33", "Pt 1.82 2.11 -0.08", "Pt -1.82 2.11 -0.08", "Se 0.00 3.18 -1.34", "Se 3.63 1.06 1.27", "Se -3.63 1.06 1.27", "Se -1.81 4.22 1.27", "Se 1.81 4.22 1.27", "Pt 1.84 -4.26 0.00", "Pt -1.84 -4.26 0.00", "Pt -3.69 -1.07 -0.02", "Pt 3.69 -1.07 -0.02"]}, {"charge": -1, "method": "HSE06", "net_spin_μB": 0, "structure": "One Ir lies 0.08 Å along the normal from a site of Pt, with 5 Se at 2.40, 2.45 (×2) and 2.49 (×2) Å. A site of Se is empty, and around it Pt–Pt is 3.61 Å, against 3.69 Å in the perfect sheet. The two sites are 2.50 Å apart.", "largest_moments_μB": ["Pt 0.23", "Pt -0.23", "Se -0.23", "Se 0.23"], "Bader_charges_e": ["Ir +0.20"], "one_electron_levels_in_the_gap_eV": {"HSE06": ["0.04: up, filled, 59% on Se, 22% on Ir, 19% on Pt", "0.08: up, filled, 74% on Se, 13% on Ir, 13% on Pt", "0.59: up, filled, 64% on Se, 32% on Pt, 5% on Ir", "1.77: up, empty, 55% on Se, 41% on Pt", "0.04: down, filled, 59% on Se, 22% on Ir, 19% on Pt", "0.08: down, filled, 74% on Se, 13% on Ir, 13% on Pt", "0.59: down, filled, 64% on Se, 32% on Pt, 5% on Ir", "1.77: down, empty, 55% on Se, 41% on Pt"], "r²SCAN+rVV10 with spin–orbit coupling": ["0.24 (×2): filled", "0.44 (×2): filled", "1.22 (×2): empty"]}, "charge_correction_eV": 0.75, "nearest_atoms": ["Ir 0.00 -1.05 -0.11", "Se 0.00 -3.16 -1.25", "Se 1.82 -2.07 1.26", "Se -1.82 -2.07 1.26", "Se 1.83 -0.02 -1.36", "Se -1.83 -0.02 -1.36", "Pt -1.80 2.10 -0.09", "Pt 1.80 2.10 -0.09", "Se 0.00 3.16 -1.36", "Se -3.62 1.05 1.25", "Se 3.62 1.05 1.25", "Se -1.81 4.20 1.25", "Se 1.81 4.20 1.25", "Pt 1.84 -4.25 0.01", "Pt -1.84 -4.25 0.01", "Pt -3.68 -1.07 -0.04", "Pt 3.68 -1.07 -0.04"], "next_states_found": [{"higher_by_eV": {"HSE06": 0.22}, "net_spin_μB": 2, "structure": "One Ir lies 0.06 Å along the normal from a site of Pt, with 5 Se at 2.38, 2.46 (×2) and 2.49 (×2) Å. A site of Se is empty, and around it Pt–Pt is 3.70 Å, against 3.69 Å in the perfect sheet. The two sites are 2.50 Å apart."}]}], "run_times": ["r²SCAN+rVV10 single point in our DFT code (36 atoms): 16 s on 4 vCPUs (AMD EPYC).", "r²SCAN+rVV10 rough relaxations of the search, up to eight in turn, in our DFT code, 15 runs (35 atoms): 58 to 2,411 s each on 4 vCPUs (AMD EPYC, Intel Xeon).", "relaxations with a learned potential, and not DFT (35 atoms): 7 s on one shared H100.", "relaxations with the learned potential PET-MAD, and not DFT (35 atoms): 58 s on 16 vCPUs (AMD EPYC).", "r²SCAN+rVV10 single point in our DFT code, 6 runs (74 to 75 atoms): 33 to 296 s each on 16 vCPUs (AMD EPYC, Intel Xeon).", "r²SCAN+rVV10 relaxation in our DFT code, 8 runs (74 atoms): 62 to 371 s each on 16 vCPUs (AMD EPYC, Intel Xeon).", "HSE06 single point in our DFT code (75 atoms): 15 s on one H200.", "HSE06 relaxation in our DFT code, 9 runs (74 atoms): 12 to 31 s each on one H100.", "HSE06 search for a lower electronic state in our DFT code, 4 runs (74 atoms): 25 to 35 s each on one H100.", "r²SCAN+rVV10 search for a lower electronic state in our DFT code, 4 runs (74 atoms): 200 to 857 s each on 16 vCPUs (AMD EPYC, Intel Xeon).", "screened hybrid single point in our DFT code (75 atoms): 23 s on one H200.", "screened hybrid single point with a search for a lower electronic state in our DFT code, 4 runs (74 atoms): 54 to 116 s each on one H100.", "rev-vdW-DF2 single point in our DFT code (75 atoms): 21 s on 16 vCPUs (AMD EPYC).", "rev-vdW-DF2 relaxation with a search for a lower electronic state in our DFT code, 4 runs (74 atoms): 47 to 249 s each on 16 vCPUs (AMD EPYC, Intel Xeon).", "r²SCAN+rVV10 spin–orbit single point in our DFT code (75 atoms): 12 s on one H100.", "r²SCAN+rVV10 spin–orbit single point with a search for a lower electronic state in our DFT code, 4 runs (74 atoms): 19 to 44 s each on one H100."]}